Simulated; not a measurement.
{"formula": "Lu3Al5O12", "space_group": "Ia-3d", "property": "point defect", "of": {"defect": "Mg on Lu's site"}, "method": {"name": "r²SCAN supercell at one k-point, searched from several starting structures in PBEsol, corrected for its size, and set against HSE06's band edges", "program": "VASP 6.6.1, with our DFT code for the band edges and the permittivity, and pydefect 0.10.1 for the correction", "known_error": "Twenty-four acceptors' levels were 0.26 eV from measured ones on average, and mostly too deep; formation energies were 0.5 eV off for Schottky and Frenkel pairs, nearly all in halides, and a like calculation of neutral oxygen vacancies was 0.8 eV off."}, "notes": ["Charges from +1 to −1 were calculated, in a supercell of 80 atoms whose images lie 10.3 Å apart. There, at one mean-value k-point, away from Γ, VASP relaxed nine defect structures with PBEsol, and then, with r²SCAN, the best at each charge that the defect held. A relaxation stops, often at its first step in the second functional, once it is predicted to gain under 4 meV more in the first or 8 meV in the second, and that gain is counted. One that runs out of steps may have up to 50 meV left. The size correction (after Kumagai and Oba) uses a static permittivity of 11.7.", "Only the nearest neighbours are listed, so longer bonds may be left out.", "The remaining notes are on the crystal's structure and ground state.", "The gap in r²SCAN is typically 20 to 30% too narrow, by our tests."], "caution": "Some of these results are doubtful; see the notes after them.", "values": {"stable_charges": null, "transition_levels": null, "formation_energy_with_fermi_level_at_valence_band_top_eV": null, "formation_energy_with_fermi_level_in_mid_gap_eV": null}, "structure": {"cell": {"a": 11.898}, "sites": [["Lu", "24c", 0.125, 0, 0.25], ["Al", "16a", 0, 0, 0], ["Al", "24d", 0.375, 0, 0.25], ["O", "96h", 0.0298, 0.0522, 0.6495]], "relaxed_in": "r²SCAN", "starting_structure": "a calculated one from the Materials Project"}, "ground_state": {"method": "r²SCAN", "program": "our DFT code", "energy_above_hull_meV_per_atom": 0, "magnetic_order": "none"}, "notes_on_the_results": {"notes": ["The band edges are HSE06's, by our DFT code, 6.6 eV apart. Aligned by the mean electrostatic potential, HSE06's valence-band top lies 1.00 eV below r²SCAN's, and its conduction-band bottom 0.35 eV above r²SCAN's, whose gap is 5.29 eV with the supercell's settings. Unless it is said below, a deep level stays put while those edges move, so its depth changes by that edge's shift.", "The defect's levels aren't settled, since r²SCAN puts Lu's 4f levels so high that they make much of the valence-band top, and would take a hole that belongs elsewhere.", "What follows is what came out all the same, and none of it is settled. As the Fermi level rises through the gap, the defect's charge goes from 0 to −1. (0/−1) lies 1.39 eV above the valence-band top and 5.25 eV below the conduction-band bottom: its hole traps itself on a single O (one with 2 Al, 1 Lu and 1 Mg neighbours). That comes from the closed shell's own orbital, counted from the band edge, which avoids the self-interaction that spreads such a carrier. This level moves with that edge, so HSE06's shift is no part of its depth.", "At a charge of −1, it has 8 O at 2.23 to 2.47 Å, where Lu had 8 O at 2.28 to 2.40 Å. At a charge of 0 the defect has the trapped hole. 73% of its orbital is on one O, with 7% on another O nearby. The first O's 2 bonds to Al, of 1.75 to 1.90 Å, lengthen by between 0.05 and 0.08 Å, its bond to Mg, of 2.24 Å, lengthens by 0.49 Å, and its bond to Lu, of 2.35 Å, lengthens by 0.09 Å. The O moves 0.28 Å relative to those neighbours.", "At a charge of +1 it can rearrange, but the best such structure that was found misses being stable by 0.64 eV where it comes nearest: it has 8 O at 2.06 to 2.58 Å, where Lu had 8 O at 2.28 to 2.40 Å, and lies 0.3 Å off the site.", "Formation energy, not settled: 0.44 eV with the Fermi level in mid-gap (2.37 eV at the valence-band top and −2.88 eV at the conduction-band bottom), under the conditions of growth that favour the defect most, with chemical potentials, counted from the elements at 0 K, of −4.85 eV for Mg and −8.03 eV for Lu, in equilibrium with O₂ gas at 1000 K and 1 bar, solid MgO from the Materials Project and solid MgAl₂O₄ from the Materials Project. Where the energy is below zero, the defect would form until it had moved the Fermi level.", "At a charge of 0 the defect can capture an electron from the conduction-band bottom, which frees 5.25 eV. Its luminescence isn't settled, since its levels aren't, so these numbers are only for information. The atoms then move, by 3.1 amu^½ Å in mass-weighted distance, and give 1.33 eV to phonons, so the emission peaks at 3.92 eV. Of that relaxation, 0.41 eV is the correction for the cell's size, mostly for the ions' polarisation beyond it. The motion and its forces are only those within the cell. By the forces that set off that motion, the phonons' mean energy is 64 meV, and so the Huang–Rhys factor is 21. That makes the band 0.69 eV wide at half its height in the cold, and 0.75 eV at 300 K. The two states' parabolas cross 2.9 eV up, which is the classical barrier to capture without light. Any error in HSE06's gap passes into these energies."]}, "run_times": {"this_property": ["Our DFT code, r²SCAN single point (80 atoms, 3×3×3 k-mesh): 28 s on 4 vCPUs (Intel Xeon 6975P-C).", "Our DFT code, HSE06 single point (80 atoms, 2×2×2 k-mesh): 4.0 min on 16 vCPUs (Intel Xeon).", "Our DFT code, r²SCAN single point with band energies (80 atoms, 3×3×3 k-mesh, bands at 4 k-points): 29 s on 4 vCPUs (AMD EPYC).", "Our DFT code, r²SCAN DFPT Γ-point phonons, permittivity and Born charges with their ground state (80 atoms, 3×3×3 k-mesh, further k-points of its own for the field's response): 3.8 min on 16 vCPUs (AMD EPYC).", "pydefect, finite-size charge corrections, 15 runs: 2 to 4 s each on 4 vCPUs (Intel Xeon), summing to 39 s.", "Its runs, timed or not, include those on the perfect crystal, and any on an element, but not those behind its hull of competing phases."]}}